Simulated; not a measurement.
{"formula": "Zr4C2O", "space_group": "C2/m", "property": "Bader charges", "method": {"name": "r²SCAN, with Bader's analysis of the density", "program": "our DFT code", "known_error": "In our tests on over 100 crystals, our DFT code's and VASP's mean charges of an element differed by 0.01 e in the median, and by about 0.3 e at most, in perchlorates, where our DFT code's match a calculation with all the electrons."}, "notes": ["Sites are numbered by element in the order of the structure's list, and are given only where an element's atoms differ by 0.05 e or more.", "A Bader charge is not an oxidation state: in a salt it's usually smaller, and in an alloy it also counts how the atoms share the space.", "Our own script averages the atoms' charges, and gives any maximum of the density on a bond between two like atoms of a non-metal or metalloid to those atoms.", "Electrons between the atoms, as in an electride, count as an atom's unless the density has a maximum there."], "structure": {"cell": {"a": 12.268, "b": 3.278, "c": 5.685, "beta": 117.12}, "sites": [["Zr", "4i", 0.1313, 0, 0.8072], ["Zr", "4i", 0.3676, 0, 0.7054], ["C", "4i", 0.2575, 0, 0.2585], ["O", "2a", 0, 0, 0]], "relaxed_in": "r²SCAN", "starting_structure": "a calculated one from the Alexandria database"}, "values": {"mean_charges_e": {"Zr": 1.44, "C": -2.13, "O": -1.49}, "charges_of_unlike_sites_e": {"Zr1": 1.32, "Zr2": 1.56}, "mean_basin_volumes_Å3": {"Zr": 15.6, "C": 13.8, "O": 11.6}}, "ground_state": {"method": "r²SCAN", "program": "our DFT code", "energy_above_hull_meV_per_atom": 55, "magnetic_order": "none"}, "run_times": {"this_property": ["Our DFT code, r²SCAN single point with Bader charges (7 atoms, 960 k-points): 9 s on 16 vCPUs (AMD EPYC)."]}}